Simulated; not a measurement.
{"formula": "Ta5Mn4Ru", "space_group": "P4/mmm", "property": "Bader charges", "method": {"name": "r²SCAN, with Bader's analysis of the density", "program": "our DFT code", "known_error": "In our tests on over 100 crystals, our DFT code's and VASP's mean charges of an element differed by 0.01 e in the median, and by about 0.3 e at most, in perchlorates, where our DFT code's match a calculation with all the electrons."}, "notes": ["Sites are numbered by element in the order of the structure's list, and are given only where an element's atoms differ by 0.05 e or more.", "A Bader charge is not an oxidation state: in a salt it's usually smaller, and in an alloy it also counts how the atoms share the space.", "Our own script averages the atoms' charges, and gives any maximum of the density on a bond between two like atoms of a non-metal or metalloid to those atoms.", "Electrons between the atoms, as in an electride, count as an atom's unless the density has a maximum there.", "The values leave out spin–orbit coupling."], "structure": {"cell": {"a": 3.064, "c": 15.372}, "sites": [["Ta", "1a", 0, 0, 0], ["Ta", "2g", 0, 0, 0.1966], ["Ta", "2g", 0, 0, 0.3929], ["Mn", "2h", 0.5, 0.5, 0.099], ["Mn", "2h", 0.5, 0.5, 0.2977], ["Ru", "1d", 0.5, 0.5, 0.5]], "relaxed_in": "r²SCAN", "starting_structure": "a calculated one from the Open Quantum Materials Database"}, "values": {"mean_charges_e": {"Ta": 0.83, "Mn": -0.72, "Ru": -1.27}, "charges_of_unlike_sites_e": {"Ta1": 0.76, "Ta2": 0.75, "Ta3": 0.95}, "mean_basin_volumes_Å3": {"Ta": 14.3, "Mn": 13.7, "Ru": 17.9}}, "ground_state": {"method": "r²SCAN", "program": "our DFT code", "energy_above_hull_meV_per_atom": 2, "magnetic_order": "none"}, "run_times": {"this_property": ["Our DFT code, r²SCAN single point with Bader charges (10 atoms, 676 k-points): 51 s on 4 vCPUs (AMD EPYC)."]}}